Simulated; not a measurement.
{"formula": "TiV5(PO4)6", "space_group": "P1", "property": "magnetic ground state among collinear orders", "method": {"name": "r²SCAN+U (U = 1.4 eV on Ti and 1 eV on V)", "program": "dft", "known_error": "On oxides and halides with a U in our tests, it told rightly whether a magnet has a net moment or is an antiferromagnet in 158 of 184, missed measured ordered moments by 0.3 μB on average, and gave an order to 10 of 11 that really have none. Its competing phases and elements may have used any of our builds. Put on one zero, their energies agreed within 0.13 meV per atom in nine of ten, but about one magnetic run in fifty ended in another state."}, "notes": ["The moments are spins alone, and a site's is that within a sphere whose radius is about 0.4 of its atom's shortest bond.", "A label such as V1 counts that element's sites, in the structure's order.", "In our tests on oxides, the gap in r²SCAN with a U missed measured ones by 0.5 eV on average, and was about as often too wide as too narrow.", "With a U, an order of the d orbitals can distort a crystal far more than it really does."], "caution": "Some of these results are doubtful; see the notes after them.", "values": {"magnetic_order": "antiferromagnetic", "kind_of_order_is_decided_in_this_method": false, "net_moment_μB_per_formula_unit": 0.0, "site_moments_μB": {"V1": [2.16, -2.16], "V2": [1.46, -1.46], "V3": [1.5, -1.5], "V4": [1.88, -1.88], "V5": [1.44, -1.44]}, "list_of_orders": [{"order": "the ground state's order (spins opposed in none of the V4–V5 pairs at 2.92 Å, all of the V3–V4 pairs at 2.95 Å, all of the V1–V2 pairs at 2.95 Å, all of the V2–V3 pairs at 4.43 Å, none of the V1–V5 pairs at 4.94 Å and all at 4.98 Å)", "energy_meV_per_magnetic_atom": -4.1}, {"order": "spins opposed in none of the V4–V5 pairs at 2.92 Å, all of the V3–V4 pairs at 2.95 Å, all of the V1–V2 pairs at 2.95 Å, none of the V2–V3 pairs at 4.43 Å, half of the V1–V5 pairs at 4.94 Å and all at 4.98 Å", "energy_meV_per_magnetic_atom": -2.9}, {"order": "spins opposed in none of the V4–V5 pairs at 2.92 Å, all of the V3–V4 pairs at 2.95 Å, all of the V1–V2 pairs at 2.95 Å, none of the V2–V3 pairs at 4.43 Å, none of the V1–V5 pairs at 4.94 Å and none at 4.98 Å", "energy_meV_per_magnetic_atom": -2.8}, {"order": "spins opposed in all of the V4–V5 pairs at 2.92 Å, all of the V3–V4 pairs at 2.95 Å, all of the V1–V2 pairs at 2.95 Å, none of the V2–V3 pairs at 4.43 Å, all of the V1–V5 pairs at 4.94 Å and all at 4.98 Å", "energy_meV_per_magnetic_atom": -0.6}, {"order": "parallel spins", "energy_meV_per_magnetic_atom": 0}]}, "structure": {"cell": {"a": 8.39, "b": 8.443, "c": 8.474, "alpha": 60.68, "beta": 61.01, "gamma": 61.14}, "sites": [["Ti", "1a", 0, 0, 0], ["V", "1a", 0.1453, 0.1417, 0.1455], ["V", "1a", 0.2886, 0.2832, 0.2855], ["V", "1a", 0.5004, 0.5026, 0.504], ["V", "1a", 0.6455, 0.6431, 0.6444], ["V", "1a", 0.7887, 0.7827, 0.7872], ["P", "1a", 0.0998, 0.6845, 0.3944], ["P", "1a", 0.1892, 0.6001, 0.8952], ["P", "1a", 0.3958, 0.099, 0.6871], ["P", "1a", 0.6, 0.8901, 0.1881], ["P", "1a", 0.6878, 0.3923, 0.1012], ["P", "1a", 0.8929, 0.1866, 0.6006], ["O", "1a", 0.0361, 0.6427, 0.8216], ["O", "1a", 0.0519, 0.2028, 0.404], ["O", "1a", 0.0799, 0.8872, 0.2366], ["O", "1a", 0.1388, 0.7587, 0.9674], ["O", "1a", 0.1416, 0.5315, 0.325], ["O", "1a", 0.2047, 0.4011, 0.0522], ["O", "1a", 0.2362, 0.0772, 0.888], ["O", "1a", 0.2537, 0.6487, 0.4641], ["O", "1a", 0.3269, 0.1393, 0.5326], ["O", "1a", 0.3893, 0.5931, 0.7387], ["O", "1a", 0.4018, 0.0464, 0.207], ["O", "1a", 0.4597, 0.2558, 0.6534], ["O", "1a", 0.5345, 0.321, 0.1381], ["O", "1a", 0.5555, 0.8987, 0.7027], ["O", "1a", 0.5931, 0.7312, 0.3876], ["O", "1a", 0.6436, 0.8199, 0.0354], ["O", "1a", 0.6516, 0.4537, 0.2577], ["O", "1a", 0.703, 0.553, 0.9003], ["O", "1a", 0.7357, 0.3853, 0.5928], ["O", "1a", 0.7603, 0.9624, 0.1406], ["O", "1a", 0.8224, 0.0318, 0.6431], ["O", "1a", 0.89, 0.2338, 0.0773], ["O", "1a", 0.8967, 0.6995, 0.553], ["O", "1a", 0.9654, 0.1361, 0.7605]], "relaxed_in": "r²SCAN+U (U = 1.4 eV on Ti and 1 eV on V)", "starting_structure": "a calculated one from the Materials Project"}, "ground_state": {"method": "r²SCAN+U", "program": "dft", "energy_above_hull_meV_per_atom": 32}, "notes_on_the_results": {"notes": ["By their coarse meshes of k-points, the list's energies can be several meV off.", "The crystal's structure is within 0.1 Å of space group R3.", "The crystal's relaxation began in space group R3 with 36 atoms in the primitive cell, and didn't keep that symmetry.", "The magnetic order is undecided, since the lowest states are too close to rank with confidence. One of them has a net moment of 3.0 μB per formula unit, and the values are for another. Spins are opposed in all of the V1–V2 pairs at 2.90 Å and in none of the V4–V5 pairs at 2.91 Å.", "This is the lowest state found from 44 collinear starts. The list's distances and energies, per V, are from rougher runs with fewer k-points, on the structure relaxed from parallel spins. With the two compared states relaxed and with the full k-points, this state lies 8.7 meV per V below parallel spins. The list leaves out further states, from −2.7 up.", "The electrons with a U may settle in several states, and this is the lowest that a search found in this cell. The orbitals with a U have less symmetry than the starting structure, and the atoms were free to follow. A run that starts from free atoms' orbitals, with high parallel spins, ends instead in another metallic state. That lies 16 meV per atom above the lowest state that a search of the orbitals finds, with both on a starting guess that a learned potential had relaxed and DFT hadn't."]}}